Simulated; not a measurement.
{"formula": "BaNd2ZnO5", "space_group": "I4/mcm", "property": "electronic permittivity and Born charges", "method": {"name": "HSE06 perturbation theory, with the ions held, on the structure from r²SCAN", "program": "our DFT code", "known_error": "In our tests of HSE06 on 19 crystals without moments, the electronic permittivity was typically 2% from the measured one, and at worst 35% too low, but no tested crystal had 4f in the core."}, "notes": ["The indices and the reflectance, at normal incidence, hold well below the gap and above the vibrations, and the polarisability is by Clausius and Mossotti's relation. A single permittivity is a mean over directions, and the single index and the reflectance follow from the mean electronic permittivity. The principal indices are listed lowest first, and the birefringence is their spread.", "Tensors have x along a and y in the plane of a and b, and a Born tensor is that of the atom at its site's listed position, with a row for each direction of the field. An element's sites are numbered in the structure's order.", "The structure's stability wasn't tested in HSE06.", "The remaining notes are on the crystal's structure and ground state.", "Nd is calculated as trivalent, with its 4f electrons held in the core, so their moment and levels are left out. Its PAW file is pslibrary's, regenerated with an added f projector that was set by agreement with VASP.", "The gap in r²SCAN is usually too narrow, but the 4f levels that are left out, above all Pr's and Tb's, can really lie inside a wide gap, and make the real one narrower still."], "structure": {"cell": {"a": 6.771, "c": 11.561}, "sites": [["Ba", "4a", 0, 0, 0.25], ["Nd", "8h", 0.1726, 0.6726, 0], ["Zn", "4b", 0, 0.5, 0.25], ["O", "4c", 0, 0, 0], ["O", "16l", 0.1442, 0.6442, 0.3687]], "relaxed_in": "r²SCAN", "starting_structure": "a measured one from the Crystallography Open Database"}, "values": {"electronic_permittivity": 4.16, "refractive_index": 2.04, "principal_refractive_indices": [2.027, 2.046, 2.046], "birefringence": 0.018, "reflectance_below_the_gap": 0.117, "electronic_polarisability_Å3_per_formula_unit": 16.2, "electronic_permittivity_tensor": [[4.18, 0, 0], [0, 4.18, 0], [0, 0, 4.11]], "born_charges_e": [{"site": "Ba", "mean": 2.71, "tensor": [[2.53, 0, 0], [0, 2.53, 0], [0, 0, 3.07]]}, {"site": "Nd", "mean": 3.94, "tensor": [[4.18, 0.21, 0], [0.21, 4.18, 0], [0, 0, 3.47]]}, {"site": "Zn", "mean": 2.02, "tensor": [[1.72, 0, 0], [0, 1.72, 0], [0, 0, 2.62]]}, {"site": "O1", "mean": -2.62, "tensor": [[-2.92, 0.15, 0], [-0.15, -2.92, 0], [0, 0, -2.02]]}, {"site": "O2", "mean": -2.5, "tensor": [[-2.42, -0.21, -0.28], [-0.21, -2.42, -0.28], [-0.24, -0.24, -2.65]]}]}, "ground_state": {"method": "r²SCAN", "program": "our DFT code", "energy_above_hull_meV_per_atom": 0, "magnetic_order_without_4f_moments": "none"}, "run_times": {"this_property": ["Our DFT code, HSE06 single point (18 atoms, 16 k-points): 25 s on 16 vCPUs (AMD EPYC).", "Our DFT code, HSE06 DFPT permittivity and Born charges with their ground state (18 atoms, 16 k-points): 3.0 min on 16 vCPUs (AMD EPYC).", "Together these used 54 vCPU-minutes."]}}